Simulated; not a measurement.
{"formula": "Ba2SrSb2", "space_group": "P4/mbm", "property": "Bader charges", "method": {"name": "r²SCAN+rVV10, with Bader's analysis of the density", "program": "our DFT code", "known_error": "In our tests on over 100 crystals, our DFT code's and VASP's mean charges of an element differed by 0.01 e in the median, and by about 0.3 e at most, in perchlorates, where our DFT code's match a calculation with all the electrons."}, "notes": ["A Bader charge is not an oxidation state: in a salt it's usually smaller, and in an alloy it also counts how the atoms share the space.", "Our own script averages the atoms' charges, and gives any maximum of the density on a bond between two like atoms of a non-metal or metalloid to those atoms.", "Electrons between the atoms, as in an electride, count as an atom's unless the density has a maximum there.", "The values leave out spin–orbit coupling."], "caution": "The crystal's structure or ground state is in some doubt; see the notes after the results.", "structure": {"cell": {"a": 9.257, "c": 4.649}, "sites": [["Ba", "4g", 0.1319, 0.6319, 0], ["Sr", "2b", 0, 0, 0.5], ["Sb", "4h", 0.3282, 0.8282, 0.5]], "relaxed_in": "r²SCAN+rVV10", "starting_structure": "a calculated one from the Alexandria database"}, "values": {"mean_charges_e": {"Ba": 1.21, "Sr": 1.3, "Sb": -1.86}, "mean_basin_volumes_Å3": {"Ba": 30.3, "Sr": 27.7, "Sb": 55.4}}, "ground_state": {"method": "r²SCAN+rVV10", "program": "our DFT code", "energy_above_hull_meV_per_atom": 98, "magnetic_order": "none"}, "notes_on_the_results": {"notes": ["The remaining notes are on the crystal's structure and ground state.", "Another structure of this formula, one from Alexandria in space group P2_1/c, lies 48 meV per atom below the crystal.", "The ground state's bands, in r²SCAN+rVV10, touch or overlap only slightly, and that functional can close a real gap."]}, "run_times": {"this_property": ["Our DFT code, r²SCAN+rVV10 single point with Bader charges (10 atoms, 216 k-points): 50 s on 4 vCPUs (Intel Xeon)."]}}